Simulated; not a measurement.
{"formula": "Pb2HoAl3O8", "space_group": "Pn-3m", "property": "vacancy", "of": {"defect": "Al vacancy", "charge": 0}, "method": {"name": "r²SCAN supercell, relaxed in a fixed cell", "program": "our DFT code", "known_error": "In 25 pure metals the vacancy's energy was 0.3 eV from the measured one on average and up to 1.1 eV off, and five vacancies other than O's in compounds with a gap were 0.2 to 1.1 eV too low; no alloy or metallic compound was checked, and of magnetic compounds only two oxides, whose O vacancies were 0.3 and 0.9 eV too high."}, "notes": ["Only the neutral defect was calculated, though in a crystal with a gap a charged one may cost less.", "The values leave out spin–orbit coupling.", "The remaining notes are on the crystal's structure and ground state.", "Ho is calculated as trivalent, with its 4f electrons held in the core, so their moment and levels are left out. Its PAW file is pslibrary's, regenerated with an added f projector that was set by agreement with VASP.", "The gap in r²SCAN is usually too narrow, but the 4f levels that are left out, above all Pr's and Tb's, can really lie inside a wide gap, and make the real one narrower still.", "With spin–orbit coupling a gap in r²SCAN is usually too narrow, so it needn't be nearer the real one than the gap without.", "The ground state's values with spin–orbit coupling are our DFT code's without it, plus the changes that VASP finds in r²SCAN, since our DFT code can't add it with our PAW files that hold 4f electrons in the core."], "caution": "The crystal's structure or ground state is in some doubt; see the notes after the results.", "values": {"formation_energy_with_its_atom_put_in_its_element_eV": null, "element_as": null, "change_of_net_moment_without_4f_moments_muB": null}, "structure": {"origin_choice": 2, "cell": {"a": 9.429}, "sites": [["Pb", "8e", 0.3841, 0.3841, 0.3841], ["Ho", "4b", 0, 0, 0], ["Al", "12f", 0.5, 0.25, 0.75], ["O", "8e", 0.1375, 0.1375, 0.1375], ["O", "24k", 0.0908, 0.0908, 0.7654]], "relaxed_in": "r²SCAN", "starting_structure": "a measured one from the Crystallography Open Database"}, "ground_state": {"method": "r²SCAN", "program": "our DFT code", "energy_above_hull_meV_per_atom": 43, "magnetic_order_without_4f_moments": "none"}, "notes_on_the_results": {"notes": ["Its energy isn't settled. Of the 79 atoms over 5.1 Å away, it moves 5 by more than the 0.5 Å that is allowed. The largest such move is O's 1.13 Å, so the supercell may be too small for it, or the crystal unstable. The crystal itself has a lower form, into which the defect lets it relax. With the atom put back, the supercell of 112 atoms relaxes to 10 meV per atom under the crystal, or 1.11 eV in all. There O has moved furthest, by 0.93 Å, and to within 0.1 Å the space group is Cc. In a supercell of 112 atoms that repeats every 13.3 Å, the calculation gave 12.34 eV for the vacancy, against fcc Al (space group Fm-3m). The vacancy is set against the supercell relaxed without it, which lies 1.11 eV under the undistorted crystal. The cell's net moment changed by 1.00 μB. A lone vacancy's energy in this crystal may be very different, so nothing here counts as a value. A learned potential (PET-OMat) finds the crystal itself ready to distort, as DFT does, so DFT started from the undistorted crystal. There was no general search for other minima, and one may be lower. Four further starting structures for DFT had a new bond between two of the vacancy's anions, or one anion moved into the empty site. One of the second kind gave the lowest form. Its lead over the other forms may include the crystal's own gain.", "The remaining notes are on the crystal's structure and ground state.", "The ground state's band edges weren't searched for again with spin–orbit coupling, so its gap with that may be too wide."]}, "run_times": {"this_property": ["The learned potential PET-OMat, relaxations of a supercell with a vacancy (111 atoms, 1 defect position): 5.2 min on 16 vCPUs (AMD EPYC).", "Our DFT code, r²SCAN relaxation in a fixed cell, 11 runs (4 k-points): from 45 s (111 atoms, 10 steps) to 2.1 min (111 atoms, 21 steps) on 16 vCPUs, summing to 11 min.", "Our DFT code, r²SCAN single point, 14 runs: from 22 s (111 atoms, 4 k-points, spin-polarised) to 61 s (111 atoms, 2×2×2 k-mesh, spin-polarised) on 16 vCPUs (AMD EPYC), summing to 8.2 min.", "Our DFT code, r²SCAN single point, 2 runs (56 atoms): 14 s (2×2×2 k-mesh) and 19 s (16 k-points) on 4 vCPUs (AMD EPYC).", "Together these used 6.6 vCPU-hours.", "Its runs, timed or not, include those on the perfect crystal, but not any shared ones behind its element's energy."]}}